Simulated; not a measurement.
{"formula": "K2LiCdCl5", "space_group": "Cmc2_1", "property": "electric field gradients and quadrupole couplings", "method": {"name": "r²SCAN+rVV10", "program": "dft", "known_error": "In our tests on 74 crystals, 83 quadrupole couplings of various elements lay typically 10% from the measured ones, and within 25% four times in five, though small ones can be far off."}, "notes": ["The gradients are for atoms at rest. Vzz is the tensor's principal value of largest size. A coupling is the size of eQVzz/h, for the isotope's tabulated quadrupole moment Q (Stone, IAEA, INDC(NDS)-0833, 2021). A site's number counts its element's sites in the structure's order.", "The remaining notes are on the crystal's structure and ground state.", "The gap of a halide in r²SCAN+rVV10 is typically 25 to 35% too narrow, by our tests."], "caution": "Some of these results are doubtful; see the notes after them.", "structure": {"cell": {"a": 4.037, "b": 17.561, "c": 12.661}, "sites": [["K", "4a", 0, 0.1057, 0], ["K", "4a", 0, 0.1289, 0.3716], ["Li", "4a", 0, 0.4439, 0.2404], ["Cd", "4a", 0, 0.2091, 0.6623], ["Cl", "4a", 0, 0.0606, 0.6446], ["Cl", "4a", 0, 0.2846, 0.0232], ["Cl", "4a", 0, 0.3088, 0.3036], ["Cl", "4a", 0, 0.353, 0.6812], ["Cl", "4a", 0, 0.5016, 0.4001]], "relaxed_in": "r²SCAN+rVV10", "starting_structure": "a calculated one from the Alexandria database"}, "values": {"sites": {"K1": {"Vzz_1e21_V_per_m2": -1.8, "asymmetry": 0.76, "isotope": "39K", "quadrupole_coupling_size_MHz": 2.62, "highest_NQR_line_MHz": 1.43}, "K2": {"Vzz_1e21_V_per_m2": 0.9, "asymmetry": 0.14, "isotope": "39K", "quadrupole_coupling_size_MHz": 1.31, "highest_NQR_line_MHz": 0.656}, "Li": {"Vzz_1e21_V_per_m2": 0.123, "asymmetry": 0.61, "isotope": "7Li", "quadrupole_coupling_size_MHz": 0.119, "highest_NQR_line_MHz": 0.063}, "Cd": {"Vzz_1e21_V_per_m2": -6.29, "asymmetry": 0.66}, "Cl1": {"Vzz_1e21_V_per_m2": 6.3, "asymmetry": 0.43, "Vzz_axis": "along b (towards a neighbouring Cd)", "isotope": "35Cl", "quadrupole_coupling_size_MHz": 12.4, "highest_NQR_line_MHz": 6.41}, "Cl2": {"Vzz_1e21_V_per_m2": -6.89, "asymmetry": 0.75, "Vzz_axis": "along b", "isotope": "35Cl", "quadrupole_coupling_size_MHz": 13.6, "highest_NQR_line_MHz": 7.42}, "Cl3": {"Vzz_1e21_V_per_m2": -4.54, "asymmetry": 0.91, "Vzz_axis": "towards a neighbouring Li", "isotope": "35Cl", "quadrupole_coupling_size_MHz": 8.97, "highest_NQR_line_MHz": 5.07}, "Cl4": {"Vzz_1e21_V_per_m2": 8.3, "asymmetry": 0.2, "Vzz_axis": "along b (towards a neighbouring Cd)", "isotope": "35Cl", "quadrupole_coupling_size_MHz": 16.4, "highest_NQR_line_MHz": 8.25}, "Cl5": {"Vzz_1e21_V_per_m2": 0.95, "asymmetry": 0.68, "Vzz_axis": "at 14° to its shortest bond (to Li)", "isotope": "35Cl", "quadrupole_coupling_size_MHz": 1.88, "highest_NQR_line_MHz": 1.01}}}, "ground_state": {"method": "r²SCAN+rVV10", "program": "dft", "energy_above_hull_meV_per_atom": 12, "magnetic_order": "none"}, "notes_on_the_results": {"notes": ["By Löwdin's projections, Cl1's p orbital along the axis of Vzz holds 1.86 electrons, and the two across it 1.93 each on average; Cl2's p orbital along the axis of Vzz holds 1.96 electrons, and the two across it 1.88 each on average; Cl4's p orbital along the axis of Vzz holds 1.84 electrons, and the two across it 1.95 each on average. These counts move charge from anions to cations, so they compare only between sites with like neighbours, and to about 0.03 electron. In our tests an imbalance of under 0.2 electron followed the gradient poorly.", "Where the asymmetry is near 1, Vzz's sign and axis say little."]}, "run_times": {"this_property": ["r²SCAN+rVV10 single point with electric field gradients (18 atoms, 120 k-points): 19 s on 16 vCPUs (Intel Xeon).", "r²SCAN+rVV10 single point (18 atoms, 120 k-points): 24 s on 16 vCPUs (Intel Xeon).", "Together these used 11 vCPU-minutes."]}}